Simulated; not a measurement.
{"material": "R-3c AlF₃(11-20) on P6₃/mmc Ru(10-10)", "what": "A dielectric film's permittivity, and the inverse capacitance of its ideal interface, calculated in r²SCAN+rVV10", "check_against_measurements": "The interface capacitance from this method failed its check against measurements, so it is only an ideal, abrupt interface's and shouldn't be taken for a real device's. On six measured capacitors it did worse than guessing, being about 60 m²/F too low for two of amorphous Al₂O₃, for which sapphire stood in, and from 7 too low to 9 too high for the others. The permittivities were far better than guessing, but also missed the bars that were set beforehand: the static one through a few crystals with soft modes, and the electronic one narrowly.", "cell": {"method": "Both lattices are from r²SCAN+rVV10 in VASP, and the electrode is strained to fit the film. This is the pair's smallest fit, whose faces needn't be those that would grow. The learned potential PET-MAD, with D3's dispersion, relaxed 32 placings and chose the endings and how the two lie. r²SCAN+rVV10 in our DFT code then relaxed the stack to 0.01 eV/Å, within any symmetry that it nearly had, and with the electrode's last 3 Å held where that potential left it. The DFT runs have no spin. It wasn't searched for unstable modes, and nothing tests whether the two would react.", "film": {"bulk_lattice_lengths_A": [4.795, 4.795, 12.48], "atoms": 72, "thickness_between_outer_atoms_A": 21.2, "plane_at_the_interface_before_relaxing": "3 F"}, "electrode": {"bulk_lattice_lengths_A": [2.699, 2.699, 4.267], "atoms": 30, "thickness_between_outer_atoms_A": 9.9, "plane_at_the_interface_before_relaxing": "3 Ru", "strain_in_the_plane": "+2.6% and −2.5%"}, "shortest_distance_across": "2.14 Å, from the electrode's Ru to the film's F"}, "definitions": "The permittivity is along the film's normal. For a film of thickness t, 1/C per area is t/(ε ε₀) plus this one interface's inverse capacitance, and a capacitor's other interface adds its own. t counts from where the film would begin if all its atoms had the density of its middle, and each Å by which that plane is moved into the film adds 11.29/ε m²/F. A negative value only means that the film acts thinner than t. The added oxide thickness is the same quantity in Å of SiO₂. The electrode's imperfect screening is included. A small part of that, the Fermi level's rise within its bands, was worked out from its levels outside the program. Here t counts from 1.52 Å above the electrode's highest atom. Our DFT code's own output counts t from the input's dielectric_boundary, midway between the two sides, and lacks that small part, so it prints another value.", "with_relaxed_ions": {"method": "r²SCAN+rVV10, on 5×4 k-points with 0.15 eV of Gaussian smearing. A charged sheet over the film draws in 3×10¹² electrons per cm², and the values come from a straight line through the potential's change in the film. The ions relax in its field, at 0 K, with the film free along its normal and in shear but clamped in its plane. Constant forces cancel those that the first relaxation left.", "program": "Our DFT code (PAW, 500 eV)", "known_error": "The permittivity was a median of 4% from measurements at room temperature, on 39 crystals, but four of the five measured above 30 came out 18 to 110% too high. The inverse capacitance failed its check, and in trials on about 40 stacks a thicker film, a tighter relaxation or an electrode's finer k-mesh moved it by up to 0.8 m²/F, but for one that then fell into another structure.", "warnings": ["Some of these results are doubtful; see the notes after them."], "errors_from_the_lines_bend_and_any_leak_alone": {"permittivity": 0.04, "inverse_capacitance_m2_per_F": 0.2}, "static_permittivity": 4.77, "inverse_interface_capacitance_m2_per_F": -7.1, "added_oxide_thickness_A": -2.5, "notes_on_the_results": {"warnings": ["Relaxing the ions changes the inverse capacitance by 7 m²/F. So large a step can come from a soft shift of the whole film, which depends on this cell's own bonding."]}}, "with_frozen_ions": {"method": "r²SCAN+rVV10, on 5×4 k-points with 0.15 eV of Gaussian smearing. A charged sheet over the film draws in 3×10¹² electrons per cm², and the values come from a straight line through the potential's change in the film. The ions are frozen.", "program": "Our DFT code (PAW, 500 eV)", "known_error": "The permittivity was 5% too high on average, against 36 measured crystals. This inverse capacitance wasn't compared with measurements. A k-mesh twice as fine moved it by up to 0.3 m²/F on ten electrodes. VASP repeated it within 0.5 on five of the six stacks that had a value in both codes.", "errors_from_the_lines_bend_and_any_leak_alone": {"permittivity": 0.001, "inverse_capacitance_m2_per_F": 0.05}, "electronic_permittivity": 1.98, "inverse_interface_capacitance_m2_per_F": -0.3, "added_oxide_thickness_A": -0.1}, "bulk_crystal": {"method": "The dielectric response of the film's bulk crystal in r²SCAN+rVV10, along the film's normal, at 0 K and in a fixed cell", "program": "our DFT code", "known_error": "Against measurements, the electronic value was 5% too high on average (41 crystals). The static one was a median of 5% off (43), but up to 60% too high where a mode is soft, and over three times too high in rutile.", "pressure_at_this_lattice_GPa": 0.3, "static_permittivity": 4.74, "electronic_permittivity": 1.98}, "structure": {"about": "As relaxed above. The first 72 atoms are the film's.", "cell_in_the_plane_A": [[4.997, 0.0], [0.395, 6.914]], "symbols": "F F F Al Al F F F F F F Al Al F F F F F F Al Al F F F F F F Al Al F F F F F F Al Al F F F F F F Al Al F F F F F F Al Al F F F F F F Al Al F F F F F F Al Al F F F Ru Ru Ru Ru Ru Ru Ru Ru Ru Ru Ru Ru Ru Ru Ru Ru Ru Ru Ru Ru Ru Ru Ru Ru Ru Ru Ru Ru Ru Ru", "positions_A": "1.90 6.87 39.12; 4.97 4.46 39.13; 0.74 2.21 38.25; 5.77 3.96 37.78; 1.09 7.38 37.78; 0.93 5.67 37.15; 4.11 0.78 37.00; 2.36 3.65 37.00; 4.78 3.56 36.38; 1.69 0.86 36.38; 3.43 5.67 35.93; 3.56 7.39 35.47; 3.30 3.95 35.47; 3.24 2.21 35.00; 1.81 4.27 34.54; 5.06 7.06 34.54; 2.55 7.05 34.01; 4.31 4.29 34.01; 5.73 2.21 33.56; 5.81 3.94 33.07; 5.65 0.48 33.07; 5.93 5.67 32.60; 4.16 0.83 32.12; 2.31 3.60 32.12; 4.82 3.59 31.62; 1.65 0.84 31.62; 3.43 5.67 31.16; 3.14 0.48 30.67; 3.33 3.94 30.67; 3.24 2.21 30.19; 1.85 4.29 29.71; 5.02 7.04 29.72; 2.52 7.05 29.22; 4.34 4.29 29.22; 5.73 2.21 28.76; 5.83 3.94 28.27; 5.63 0.48 28.27; 5.93 5.67 27.78; 4.15 0.84 27.32; 2.32 3.59 27.31; 4.82 3.59 26.82; 1.65 0.84 26.83; 3.43 5.67 26.36; 3.13 0.48 25.87; 3.34 3.94 25.87; 3.24 2.21 25.38; 1.86 4.29 24.91; 5.02 7.04 24.93; 2.51 7.05 24.42; 4.36 4.29 24.42; 5.73 2.21 23.95; 5.85 3.94 23.46; 5.62 0.48 23.48; 5.93 5.67 22.98; 4.11 0.84 22.55; 2.34 3.58 22.52; 4.84 3.59 22.01; 1.62 0.84 22.02; 3.41 5.67 21.54; 3.11 0.48 21.09; 3.36 3.94 21.05; 3.25 2.20 20.59; 1.84 4.30 20.17; 5.03 6.99 20.24; 2.50 7.09 19.59; 4.39 4.26 19.57; 5.71 2.19 19.15; 0.93 3.91 18.67; 5.93 7.39 18.77; 0.99 5.68 18.22; 4.06 0.80 17.93; 2.45 3.47 17.93; 2.79 5.19 6.00; 1.83 2.89 6.67; 3.56 4.04 8.20; 2.60 1.74 8.97; 2.79 5.20 10.55; 1.83 2.89 11.31; 3.55 4.03 12.90; 2.60 1.74 13.67; 2.82 5.20 15.16; 1.79 2.89 15.95; 0.86 0.58 6.00; 5.29 5.19 6.67; 2.03 6.35 8.20; 1.06 4.04 8.97; 0.87 0.59 10.55; 5.29 5.19 11.31; 2.02 6.34 12.89; 1.07 4.05 13.68; 0.89 0.60 15.17; 5.29 5.17 15.90; 4.33 2.89 6.00; 3.36 0.59 6.67; 5.09 1.74 8.20; 4.52 6.35 8.97; 4.33 2.89 10.55; 3.36 0.59 11.32; 5.08 1.74 12.89; 4.53 6.36 13.65; 4.33 2.89 15.18; 3.34 0.55 15.92"}, "run_times": ["structure search with the learned potential PET-MAD and D3 (102 atoms): 323 s on 16 vCPUs (AMD EPYC).", "r²SCAN+rVV10 relaxation of the stack in our DFT code (102 atoms): 752 s on 16 vCPUs (AMD EPYC).", "r²SCAN+rVV10 gating of the stack with frozen ions in our DFT code (102 atoms): 487 s on 16 vCPUs (AMD EPYC).", "r²SCAN+rVV10 gating of the stack with relaxed ions in our DFT code (102 atoms): 1,008 s on 32 vCPUs (AMD EPYC).", "r²SCAN+rVV10 dielectric response of the bulk crystal in our DFT code (8 atoms): 24 s on 16 vCPUs (AMD EPYC)."]}